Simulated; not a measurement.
{"formula": "MgHgCd2S4", "space_group": "I-42m", "property": "point defect", "of": {"defect": "interstitial H"}, "method": {"name": "r²SCAN+rVV10 supercell at one k-point, searched from several starting structures in PBEsol, corrected for its size, and set against HSE06's band edges", "program": "VASP 6.6.1, with our DFT code for the band edges and the permittivity, and pydefect 0.10.1 for the correction", "known_error": "Hydrogen's levels were 0.07 eV from measured ones on average in eight semiconductors; formation energies were 0.5 eV off for Schottky and Frenkel pairs, nearly all in halides, and a like calculation of neutral oxygen vacancies was 0.8 eV off."}, "notes": ["Charges from +1 to −1 were calculated, in a supercell of 48 atoms whose images lie 10.9 Å apart. There, at one mean-value k-point, away from Γ, VASP relaxed ten defect structures with PBEsol, and then, with r²SCAN+rVV10, the best at each charge that the defect held. A relaxation stops, often at its first step in the second functional, once it is predicted to gain under 4 meV more in the first or 8 meV in the second, and that gain is counted. One that runs out of steps may have up to 50 meV left. The size correction (after Kumagai and Oba) uses a static permittivity of 9.7 to 10.7 by axis.", "The remaining notes are on the crystal's structure and ground state.", "The gap in r²SCAN+rVV10 is typically 20 to 30% too narrow, by our tests."], "caution": "Some of these results are doubtful; see the notes after them.", "values": {"host_band_gap_eV": 2.21, "stable_charges": [1, -1], "further_charges_may_be_stable": true, "transition_levels": [{"charges": "+1/-1", "above_valence_band_eV": 2.14, "below_conduction_band_eV": 0.08}], "formation_energy_with_fermi_level_at_valence_band_top_eV": {"+1": -0.16, "-1": 4.12}, "formation_energy_with_fermi_level_in_mid_gap_eV": 0.94, "growth_for_these_energies": {"favours_the_defect": "most", "chemical_potentials_from_elements_at_0_K_eV": {"H": -0.71}, "in_equilibrium_with": ["H₂ gas at 1000 K and 1 bar"]}}, "structure": {"cell": {"a": 5.8, "c": 11.644}, "sites": [["Mg", "2a", 0, 0, 0], ["Hg", "2b", 0, 0, 0.5], ["Cd", "4d", 0, 0.5, 0.25], ["S", "8i", 0.2409, 0.2409, 0.1227]], "relaxed_in": "r²SCAN+rVV10", "starting_structure": "a calculated one from the Alexandria database"}, "ground_state": {"method": "r²SCAN+rVV10", "program": "our DFT code", "energy_above_hull_meV_per_atom": 29, "magnetic_order": "none"}, "notes_on_the_results": {"notes": ["Aligned by the mean electrostatic potential, HSE06's valence-band top lies 0.38 eV below r²SCAN+rVV10's, and its conduction-band bottom 0.25 eV above r²SCAN+rVV10's, whose gap is 1.59 eV with the supercell's settings. These values leave out spin–orbit coupling, which hardly changes the ground state's gap. Unless it is said below, a deep level stays put while those edges move, so its depth changes by that edge's shift.", "The level (+1/−1) takes more than one electron at once, but there the charge 0 lies 0.03 eV higher with its electron self-trapped (and its self-interaction taken out), so near that a negative U isn't shown.", "At a charge of +1, it has 1 S at 1.37 Å, and one Hg atom has moved 0.8 Å away from it. At a charge of −1, it has 1 Mg at 2.02 Å and 2 Cd at 2.09 Å.", "These further numbers aren't settled. The distortion that traps the electron costs 0.78 eV, so that its light would peak at 1.39 eV.", "With the Fermi level at the valence-band top, the formation energy is 2.00 eV at a charge of 0. By these runs that charge is never stable.", "H₂ is taken as no richer than at 1000 K and 1 bar, and all else is at 0 K. Steam and hydrogen's other gaseous compounds are counted only as solids at 0 K, so in a crystal that hydrogen reduces easily the true formation energy is higher. With the Fermi level less than 0.16 eV above the valence-band top its energy is below zero, so it would form until it had pushed the Fermi level back.", "The level (+1/−1) lies so near the conduction-band bottom that the charge −1 may not be stable. Only its likeliest places were calculated, so a lower one may have been missed. Only the nearest neighbours are listed, so longer bonds may be left out."]}, "run_times": {"this_property": ["Our DFT code, r²SCAN single point, 2 runs (8 atoms): 6 s (75 k-points) and 14 s (200 k-points) on 4 vCPUs (Intel Xeon 6975P-C).", "Our DFT code, r²SCAN single point with band energies, 3 runs (8 atoms): from 8 s (75 k-points, bands at 3 k-points) to 12 s (75 k-points, bands at 49 k-points) on 4 vCPUs, summing to 30 s.", "Our DFT code, HSE06 single point (8 atoms, 75 k-points): 26 s on 16 vCPUs (AMD EPYC).", "Our DFT code, r²SCAN DFPT Γ-point phonons, permittivity and Born charges with their ground state (8 atoms, 75 k-points, further k-points of its own for the field's response): 33 s on 16 vCPUs (AMD EPYC).", "pydefect, finite-size charge corrections, 16 runs: 2 to 4 s each on 4 vCPUs, summing to 39 s.", "Its runs, timed or not, include those on the perfect crystal, and any on an element, but not those behind its hull of competing phases."]}}